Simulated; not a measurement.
{"formula": "Cs2Pd(N3)4", "space_group": "P2_1/c", "property": "band gap", "method": {"name": "HSE06, without phonons or spin–orbit coupling, but for the values that name the coupling", "program": "dft", "known_error": "In our tests on nine compounds of Pd, Pt or Ir without moments, none an oxide, fluoride or chloride, HSE06 missed the measured gap by 0.3 eV on average, either way."}, "notes": ["Coordinates of k are in the reciprocal axes of the conventional cell.", "The remaining notes are on the crystal's structure and ground state.", "r²SCAN makes azides too stable beside N₂. So an azide can seem stable though the real one would release energy by giving off N₂."], "structure": {"cell": {"a": 7.158, "b": 7.331, "c": 11, "beta": 104.83}, "sites": [["Cs", "4e", 0.2901, 0.161, 0.3184], ["Pd", "2a", 0, 0, 0], ["N", "4e", 0.1336, 0.5731, 0.3649], ["N", "4e", 0.1585, 0.6794, 0.6265], ["N", "4e", 0.1928, 0.6685, 0.0993], ["N", "4e", 0.2343, 0.5198, 0.0825], ["N", "4e", 0.2935, 0.6348, 0.3887], ["N", "4e", 0.4471, 0.6945, 0.4025]], "relaxed_in": "r²SCAN", "starting_structure": "a calculated one from the Open Quantum Materials Database"}, "values": {"band_gap_eV": 3.0, "gap_type": "indirect, but nearly direct", "valence_top_at": "Γ", "conduction_bottom_at": "zone-boundary point k = (0.5, 0, 0)", "least_direct_gap_eV": 3.03, "least_direct_gap_at": "zone-boundary point k = (0.5, 0, 0)", "band_gap_with_spin_orbit_eV": 2.99}, "ground_state": {"method": "r²SCAN", "program": "dft", "energy_above_hull_meV_per_atom": 285, "band_gap_eV": 1.91, "magnetic_order": "none"}, "notes_on_the_results": {"notes": ["The gap with spin–orbit coupling is HSE06's, less the 0.01 eV that the coupling takes from the gap in r²SCAN on this structure."]}, "run_times": {"this_property": ["HSE06 single point with band energies (30 atoms, 24 k-points, bands at 6 k-points): 35 s on 32 vCPUs (AMD EPYC).", "r²SCAN+SOC single point with band energies (30 atoms, 24 k-points, with a search for the band edges over many further k-points): 31 s on 16 vCPUs (AMD EPYC).", "Together these used 27 vCPU-minutes.", "Of these, the runs added for a study of the band edges with spin–orbit coupling (methods run: r²SCAN+SOC) used 8.3 vCPU-minutes.", "A calculation may also rest on runs that weren't added for it."]}}